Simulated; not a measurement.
{"formula": "CaMg3Cu2", "space_group": "P6/mmm", "property": "relaxed structure and formation energy", "method": {"name": "r²SCAN", "program": "dft", "known_error": "On alloys and other crystals with few anions or none in our tests, it missed measured formation enthalpies by 0.05 eV per atom and volumes by 1.5% on average. Its competing phases and elements may have used any of our builds. Put on one zero, their energies agreed within 0.13 meV per atom in nine of ten, but about one magnetic run in fifty ended in another state."}, "notes": ["A learned potential took the relaxation's first steps, and DFT finished it. No distortion of lower symmetry was looked for, except any that an order of spins or orbitals brings, so the crystal may be unstable against one.", "The hull is built from a list of measured and predicted phases of these elements, in the same method. Most of those were relaxed by a learned potential and then loosely by DFT, which in a few left the potential's cell as it was.", "In our tests the cohesive energies of 22 transition metals missed by 0.4 eV per atom on average, and a compound carries its elements' errors in proportion.", "The states at the Fermi level are averaged over about 0.1 eV.", "The formation energy is relative to fcc Ca, hcp Mg and fcc Cu.", "Our list of phases has no other structure of this formula, so none was compared."], "structure": {"cell": {"a": 5.844, "c": 4.218}, "sites": [["Ca", "1a", 0, 0, 0], ["Mg", "3g", 0.5, 0, 0.5], ["Cu", "2c", "1/3", "2/3", 0]], "relaxed_in": "r²SCAN", "before_relaxation": {"source": "a calculated one from the Alexandria database", "space_group": "P6/mmm", "cell": {"a": 5.815, "c": 4.322}, "sites": [["Ca", "1a", 0, 0, 0], ["Mg", "3g", 0.5, 0, 0.5], ["Cu", "2c", "1/3", "2/3", 0]]}}, "values": {"formation_energy_eV_per_atom": -0.035, "energy_above_hull_meV_per_atom": 94, "cohesive_energy_eV_per_atom": 2.54, "band_gap_eV": 0.0, "states_at_fermi_level_per_eV_per_atom": 0.4, "unenhanced_sommerfeld_coefficient_mJ_per_K2_per_mol_of_atoms": 0.95, "density_g_per_cm3": 3.2, "volume_Å3_per_atom": 20.79, "magnetic_order": "none", "dimensions_of_bonding": 3, "is_polar": false, "nearest_neighbours_Å": {"Mg–Cu": 2.7, "Ca–Cu": 3.37}, "neighbours": {"Ca": "6 Cu at 3.37 Å, 12 Mg at 3.60 Å and 2 Ca at 4.22 Å", "Mg": "4 Cu at 2.70 Å, 4 Mg at 2.92 Å and 4 Ca at 3.60 Å [distorted icosahedron]", "Cu": "6 Mg at 2.70 Å, 3 Cu at 3.37 Å and 3 Ca at 3.37 Å"}, "lowest_mixture_of_other_formulas": [{"formula": "CaMg2", "space_group": "P6_3/mmc", "share_of_atoms": 0.5, "formation_energy_eV_per_atom": -0.131, "structure_is_from": "the Materials Project"}, {"formula": "MgCu2", "space_group": "Fd-3m", "share_of_atoms": 0.5, "formation_energy_eV_per_atom": -0.126, "structure_is_from": "the Materials Project"}], "energy_above_that_mixture_meV_per_atom": 94}, "notes_on_the_results": {"notes": ["No lower state came from starting with parallel spins."]}, "run_times": {"relaxation_and_ground_state": ["The learned potential PET-MAD, first guess at the structure, which DFT may not use (6 atoms): 22 s on 4 vCPUs (Intel Xeon).", "r²SCAN single point, 5 runs (6 atoms): from 10 s (96 k-points, spin-polarised) to 22 s (324 k-points, spin-polarised, light settings) on 4 vCPUs (Intel Xeon), summing to 67 s.", "r²SCAN relaxation (6 atoms, 441 k-points, 4 steps): 13 s on 4 vCPUs (Intel Xeon).", "r²SCAN relaxation (6 atoms, 972 k-points, 5 steps): 10 s on 16 vCPUs (Intel Xeon).", "r²SCAN single point with band energies (6 atoms, 490 k-points, bands at 164 k-points): 11 s on 4 vCPUs (Intel Xeon).", "Together these used 10 vCPU-minutes."]}}